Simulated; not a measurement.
{"material": "amorphous SiO₂/largely crystalline HfO₂ with an oxide layer of 75% Ag and 25% Be", "family": "dipole layers between amorphous silica and largely crystalline hafnia", "design": {"dopant": "Be", "codopant": "Ag", "share": 75}, "added_cations_1e14_per_cm2": {"Ag": 5.44, "Be": 1.81}, "method": "Learned potentials made this structure. NEP89 quenched the two films, and PET-MAD relaxed them, and then, with every mass set to 25 u, melted the middle of the stack at 5000 K, held it at 3200 K for 4.5 ps, cooled it to 1400 K in 9 ps and then to 100 K, and relaxed it. r²SCAN at 500 eV (PAW, Γ point, dipole correction) then relaxed it for up to 12 steps, towards 0.12 eV/Å. Atoms tagged 0 stayed where the potentials put them, and those tagged 2 moved as one body. The undoped stacks' and crystalline oxides' values were calculated beforehand in the DFT code, with the same PAW files. A threshold shift is the vacuum step of a blank, which is the same stack with a layer of HfO₂, less this stack's.", "check_against_measurements": "This method missed its check: for six elements, differences between mean shifts were 0.32 V off, where 0.25 was allowed and predicting no change gives 0.44. That supports a large change's direction, and not its size. The other quantities are unchecked. No measured shift was compared for Ag. No measured shift was compared for Be.", "limits": "There is no silicon channel, gate metal or fixed charge, and the layer was put at the interface by hand. The potentials have no explicit long-range electrostatics. PET-MAD's energies favour large dipoles more than r²SCAN's do, so it probably exaggerates differences between layers. The slab's free faces can set its gap. The melt's height is fixed by an assumed volume for each oxide, which the added thickness mostly repeats.", "note": "This is one small glass. Its step scatters from glass to glass by 0.6 to 1.2 V, depending on the layer, so only the mean of many is a prediction. A state's shares are as the DFT code divides it among the atoms, and another division would give other shares.", "zero_of_the_shifts": "The blank only adds HfO₂ to HfO₂, which should shift nothing, yet its vacuum step lies 0.26 ± 0.05 V from that of the stack with no layer, for an unknown cause. So the zero of these shifts is unsure by about that much, and those from the blank were mostly more negative than the measured ones.", "threshold_shift_of_all_cells_V": {"mean": -0.872, "standard_error": 0.078, "cells": 122, "mean_from_the_stack_with_no_layer": -0.612}, "r2SCAN": {"vacuum_step_hafnia_less_silica_eV": -0.062, "slab_gap_eV": 2.347, "highest_filled_state_shares": {"Si": 0.0, "O": 0.44, "Hf": 0.03, "Be": 0.0, "Ag": 0.53}, "lowest_empty_state_shares": {"Si": 0.03, "O": 0.42, "Hf": 0.03, "Be": 0.02, "Ag": 0.5}, "threshold_shift_V": -1.482, "largest_force_left_eV_per_angstrom": 0.077, "dopants": {"Ag": {"effective_coordination_number": 3.0, "oxygen_bond_angstrom": 2.285, "share_of_its_oxygens_on_Si": 0.33, "share_of_its_oxygens_on_Hf": 0.67}, "Be": {"effective_coordination_number": 2.94, "oxygen_bond_angstrom": 1.554, "share_of_its_oxygens_on_Si": 0.17, "share_of_its_oxygens_on_Hf": 0.67}}, "Si_O_Si_bridges": 46, "oxygens_on_one_Si": 4, "O_O_bonds": 0}, "structure_from_the_learned_potentials": {"cell_angstrom": [10.5, 10.5, 28.0], "elements": "Si O Si Si Si O O O O Si O O Si O O O O O Si O O Si O O Si Si O Si O Si O O O O Si O O Si O Si O O O Si Si O Si Si Si O Si O O O Si O O O O O O O O Si O O O O O Si O O Hf O Hf O O O O O O Hf O O O Hf Hf O Hf O O Hf Hf Hf O O Hf O Hf O O Hf Hf Hf O Hf O O O Hf O O Hf Hf Hf O O O O O O Hf O O Hf O O O O O O O O O O Hf O O Hf Hf O O O O Be Ag Ag Ag Ag O O Be O O O Ag Ag", "tags": "0000100111000100000111001101100111011011100001101100001110011011110010002212121222122121222221112111211221222211221221211221112222211111121111111111111111111", "positions_angstrom": [[8.664, 9.329, 6.159], [10.185, 8.838, 6.098], [7.684, 6.596, 6.012], [7.259, 2.282, 8.438], [7.869, 8.784, 11.508], [2.057, 10.131, 6.08], [5.978, 1.662, 7.644], [2.648, 5.478, 11.26], [4.258, 7.549, 11.871], [2.852, 2.382, 9.005], [9.453, 3.037, 5.165], [3.985, 9.291, 7.555], [4.941, 5.082, 6.185], [10.306, 0.16, 9.524], [10.035, 4.465, 7.414], [1.264, 8.725, 8.143], [8.048, 9.364, 7.679], [1.68, 3.224, 8.211], [7.469, 8.053, 8.478], [4.084, 10.294, 12.185], [3.546, 7.334, 9.423], [2.738, 0.432, 11.434], [6.226, 5.941, 5.669], [8.746, 0.332, 5.548], [5.287, 4.416, 9.117], [3.863, 6.424, 10.739], [8.416, 2.32, 7.322], [9.133, 0.854, 10.457], [4.163, 3.276, 9.201], [5.539, 1.998, 6.098], [4.389, 0.881, 5.828], [0.478, 6.431, 12.307], [0.177, 8.282, 10.579], [7.843, 1.355, 9.614], [3.386, 0.126, 6.869], [9.684, 2.074, 11.33], [0.509, 4.997, 9.881], [2.026, 5.938, 6.032], [8.557, 10.224, 11.464], [4.93, 9.035, 11.634], [6.753, 3.713, 9.058], [6.88, 1.986, 5.175], [7.811, 8.13, 5.41], [4.512, 8.522, 8.856], [0.859, 4.606, 8.328], [10.306, 1.626, 13.881], [9.978, 2.774, 12.793], [1.22, 8.806, 6.522], [1.028, 5.177, 11.422], [5.107, 5.419, 10.395], [9.922, 4.499, 5.785], [8.8, 5.603, 5.39], [1.813, 5.718, 7.633], [5.887, 7.891, 8.337], [10.492, 7.994, 12.184], [0.714, 3.845, 12.305], [6.425, 8.91, 12.233], [4.932, 5.23, 7.788], [3.539, 5.602, 5.566], [2.193, 9.83, 10.381], [6.01, 1.581, 19.085], [0.9, 5.006, 5.269], [4.995, 9.455, 10.072], [0.838, 9.38, 9.587], [7.814, 8.106, 10.043], [8.832, 7.828, 12.415], [4.967, 3.49, 5.874], [1.839, 7.519, 5.779], [0.525, 9.069, 13.206], [8.409, 1.913, 5.751], [7.998, 6.759, 7.626], [3.024, 1.074, 8.113], [6.28, 5.235, 21.309], [7.392, 3.485, 21.019], [4.619, 0.017, 18.726], [10.113, 10.483, 20.821], [3.49, 1.81, 19.034], [7.723, 1.736, 22.833], [1.947, 0.863, 12.724], [4.914, 1.732, 22.785], [10.112, 3.478, 20.817], [3.616, 10.482, 22.408], [3.462, 8.41, 18.478], [2.144, 10.482, 21.016], [7.394, 10.487, 21.019], [2.082, 1.757, 17.481], [1.028, 1.732, 21.298], [6.269, 3.494, 17.347], [1.03, 8.732, 21.301], [2.472, 8.733, 22.831], [2.471, 1.735, 22.824], [8.868, 3.482, 22.406], [1.03, 5.231, 21.299], [10.121, 3.507, 18.704], [0.653, 5.285, 19.24], [8.417, 10.307, 17.14], [6.281, 8.736, 21.307], [0.763, 1.626, 19.163], [9.949, 6.932, 18.587], [8.419, 7.11, 17.092], [4.864, 10.485, 20.825], [4.664, 6.857, 18.777], [1.887, 8.868, 17.282], [8.867, 10.485, 22.408], [7.725, 5.234, 22.835], [1.145, 0.252, 14.422], [10.166, 1.733, 22.777], [4.914, 5.234, 22.784], [2.142, 6.982, 21.017], [6.278, 1.736, 21.308], [8.756, 8.696, 19.038], [0.752, 3.299, 17.135], [3.617, 6.982, 22.409], [3.614, 3.482, 22.408], [9.856, 10.498, 18.626], [10.111, 6.981, 20.817], [4.914, 8.732, 22.781], [6.132, 5.304, 19.171], [2.471, 5.232, 22.83], [3.177, 0.045, 17.325], [8.796, 1.918, 18.473], [8.87, 6.983, 22.409], [7.724, 8.739, 22.835], [3.554, 3.127, 16.894], [4.689, 3.456, 18.637], [3.625, 5.212, 18.585], [4.863, 6.983, 20.824], [10.166, 5.231, 22.774], [4.863, 3.483, 20.826], [2.143, 3.484, 21.013], [10.166, 8.728, 22.777], [8.822, 5.005, 18.303], [2.31, 8.96, 15.233], [5.977, 8.776, 19.201], [2.282, 1.714, 15.291], [7.297, 8.704, 17.642], [0.762, 7.181, 17.094], [7.392, 6.986, 21.024], [7.232, 1.564, 17.207], [7.158, 5.386, 17.258], [5.89, 10.355, 17.045], [5.867, 7.034, 17.139], [7.368, 4.864, 15.255], [0.754, 8.877, 19.079], [7.99, 3.464, 14.706], [1.977, 5.292, 17.03], [4.425, 9.657, 15.448], [5.293, 4.674, 14.753], [3.12, 3.178, 12.658], [8.792, 3.682, 13.384], [3.23, 4.378, 14.517], [3.041, 3.114, 15.429], [2.729, 1.838, 10.562], [0.645, 0.055, 16.92], [7.719, 2.213, 15.48], [2.668, 6.687, 14.717], [8.338, 6.1, 13.727]]}, "structure_after_r2SCAN": {"cell_angstrom": [10.5, 10.5, 28.0], "elements": "Si O Si Si Si O O O O Si O O Si O O O O O Si O O Si O O Si Si O Si O Si O O O O Si O O Si O Si O O O Si Si O Si Si Si O Si O O O Si O O O O O O O O Si O O O O O Si O O Hf O Hf O O O O O O Hf O O O Hf Hf O Hf O O Hf Hf Hf O O Hf O Hf O O Hf Hf Hf O Hf O O O Hf O O Hf Hf Hf O O O O O O Hf O O Hf O O O O O O O O O O Hf O O Hf Hf O O O O Be Ag Ag Ag Ag O O Be O O O Ag Ag", "tags": "0000100111000100000111001101100111011011100001101100001110011011110010002212121222122121222221112111211221222211221221211221112222211111121111111111111111111", "positions_angstrom": [[8.664, 9.329, 6.159], [10.185, 8.838, 6.098], [7.684, 6.596, 6.012], [7.259, 2.282, 8.438], [7.846, 8.832, 11.492], [2.057, 10.131, 6.08], [5.978, 1.662, 7.644], [2.632, 5.507, 11.223], [4.262, 7.564, 11.85], [2.857, 2.385, 8.998], [9.453, 3.037, 5.165], [3.985, 9.291, 7.555], [4.941, 5.082, 6.185], [10.286, 0.143, 9.458], [10.035, 4.465, 7.414], [1.264, 8.725, 8.143], [8.048, 9.364, 7.679], [1.68, 3.224, 8.211], [7.469, 8.053, 8.478], [4.03, 10.298, 12.178], [3.546, 7.335, 9.405], [2.687, 0.416, 11.402], [6.226, 5.941, 5.669], [8.746, 0.332, 5.548], [5.288, 4.418, 9.12], [3.86, 6.433, 10.727], [8.416, 2.32, 7.322], [9.136, 0.853, 10.402], [4.167, 3.277, 9.185], [5.539, 1.998, 6.098], [4.389, 0.881, 5.828], [0.469, 6.456, 12.279], [0.134, 8.267, 10.531], [7.814, 1.322, 9.589], [3.386, 0.126, 6.869], [9.731, 2.108, 11.175], [0.496, 5.02, 9.86], [2.026, 5.938, 6.032], [8.573, 10.25, 11.441], [4.908, 9.062, 11.628], [6.756, 3.716, 9.047], [6.88, 1.986, 5.175], [7.811, 8.13, 5.41], [4.512, 8.522, 8.856], [0.859, 4.606, 8.328], [10.18, 1.676, 13.76], [9.914, 2.814, 12.656], [1.22, 8.806, 6.522], [1.016, 5.2, 11.405], [5.108, 5.427, 10.39], [9.922, 4.499, 5.785], [8.8, 5.603, 5.39], [1.813, 5.718, 7.633], [5.887, 7.891, 8.337], [10.441, 7.996, 12.139], [0.686, 3.867, 12.259], [6.407, 8.979, 12.22], [4.932, 5.23, 7.788], [3.539, 5.602, 5.566], [2.18, 9.806, 10.341], [5.953, 1.622, 18.734], [0.9, 5.006, 5.269], [4.977, 9.472, 10.063], [0.815, 9.37, 9.572], [7.787, 8.135, 10.038], [8.788, 7.834, 12.362], [4.967, 3.49, 5.874], [1.839, 7.519, 5.779], [0.407, 9.118, 13.129], [8.409, 1.913, 5.751], [7.998, 6.759, 7.626], [3.024, 1.074, 8.113], [6.204, 5.294, 20.962], [7.316, 3.544, 20.671], [4.559, 0.06, 18.394], [10.037, 10.541, 20.474], [3.438, 1.866, 18.735], [7.646, 1.794, 22.485], [1.813, 0.852, 12.61], [4.837, 1.791, 22.437], [10.036, 3.536, 20.469], [3.54, 10.541, 22.06], [3.398, 8.464, 18.185], [2.067, 10.54, 20.668], [7.317, 10.546, 20.672], [2.041, 1.824, 17.204], [0.952, 1.791, 20.95], [6.23, 3.539, 17.045], [0.954, 8.791, 20.953], [2.395, 8.792, 22.483], [2.395, 1.794, 22.476], [8.792, 3.541, 22.058], [0.954, 5.29, 20.952], [10.059, 3.566, 18.358], [0.575, 5.353, 18.887], [8.351, 10.355, 16.779], [6.205, 8.795, 20.96], [0.683, 1.676, 18.818], [9.858, 6.972, 18.242], [8.338, 7.154, 16.745], [4.788, 10.544, 20.477], [4.6, 6.908, 18.436], [1.838, 8.894, 16.996], [8.791, 10.543, 22.06], [7.648, 5.292, 22.487], [0.992, 0.292, 14.349], [10.089, 1.792, 22.43], [4.838, 5.292, 22.436], [2.066, 7.041, 20.669], [6.201, 1.794, 20.961], [8.68, 8.756, 18.68], [0.733, 3.384, 16.817], [3.54, 7.04, 22.061], [3.538, 3.541, 22.06], [9.774, 10.557, 18.274], [10.034, 7.04, 20.47], [4.838, 8.791, 22.433], [6.08, 5.376, 18.822], [2.395, 5.291, 22.482], [3.092, 0.094, 17.029], [8.741, 1.985, 18.06], [8.794, 7.041, 22.061], [7.648, 8.797, 22.487], [3.515, 3.192, 16.598], [4.642, 3.507, 18.314], [3.568, 5.263, 18.283], [4.787, 7.041, 20.477], [10.09, 5.289, 22.426], [4.787, 3.541, 20.478], [2.067, 3.543, 20.665], [10.09, 8.786, 22.429], [8.763, 5.051, 17.931], [2.287, 9.01, 14.972], [5.915, 8.83, 18.849], [2.205, 1.799, 15.033], [7.226, 8.756, 17.285], [0.657, 7.255, 16.756], [7.316, 7.045, 20.677], [7.141, 1.604, 16.843], [7.075, 5.437, 16.936], [5.813, 10.405, 16.7], [5.786, 7.081, 16.782], [7.196, 4.854, 14.94], [0.683, 8.962, 18.736], [7.785, 3.468, 14.35], [1.937, 5.423, 16.711], [4.366, 9.878, 15.02], [5.111, 4.751, 14.498], [3.088, 3.086, 12.571], [8.67, 3.717, 13.102], [3.054, 4.483, 14.272], [2.894, 3.224, 15.187], [2.745, 1.82, 10.531], [0.574, 0.101, 16.545], [7.452, 2.185, 15.044], [2.675, 6.816, 14.455], [8.116, 6.21, 13.603]]}, "run_times": ["melt and quench of 2 cells with the learned potential PET-MAD, 64 runs (157 atoms): 2,013 to 5,368 s each on 4 vCPUs (AMD EPYC, Intel Xeon).", "r²SCAN relaxation, 124 runs (157 atoms): 107 to 749 s each on 16 vCPUs (AMD EPYC, Intel Xeon).", "HSE06 single point, 4 runs (157 atoms): 592 to 692 s each on 16 vCPUs (AMD EPYC)."]}